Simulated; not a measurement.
{"formula": "Ni7As", "space_group": "Fm-3m", "property": "plasma frequency and Fermi velocity", "method": {"name": "r²SCAN", "program": "The DFT code and BoltzTraP2 26.3.1", "known_error": "In our tests on 28 metals, its plasma frequencies missed the measured ones by 13% in the median and were mostly too high, most of all in the magnets Fe and FeSn, at 1.7 and 2.6 times the measured."}, "notes": ["BoltzTraP2 interpolated the bands from 220 irreducible k-points. The sums over the Fermi surface are at 300 K, without spin–orbit coupling. The plasma frequency is Drude's, unscreened. All electrons are taken to have one mean free path λ, which isn't calculated. Correlations that make electrons heavier are left out.", "These are the figures of the magnetic order that is given, and can change much with that order.", "The remaining notes are on the crystal's structure and ground state.", "r²SCAN can give a metal moments that are too large, or that the real one lacks, and can choose the wrong order."], "structure": {"cell": {"a": 7.033}, "sites": [["Ni", "4a", 0, 0, 0], ["Ni", "24d", 0, 0.25, 0.25], ["As", "4b", 0.5, 0.5, 0.5]], "relaxed_in": "r²SCAN", "starting_structure": "a calculated one from the Alexandria database"}, "values": {"plasma_frequency_eV": 4.3, "rms_fermi_velocity_1e5_m_per_s": 2.87, "resistivity_times_mean_free_path_1e-16_ohm_m2": 9.12, "spin_polarisation_of_current_percent": 29}, "ground_state": {"method": "r²SCAN", "program": "dft", "energy_above_hull_meV_per_atom": 42, "magnetic_order": "ferromagnetic"}, "notes_on_the_results": {"notes": ["The mean plasma frequency is 3.45 eV for the majority spin and 2.57 eV for the minority spin, which add in squares. In these sums the two spins have 0.24 and 0.69 states per eV and atom, with root-mean-square velocities of 4.51 and 1.99 × 10⁵ m/s. With one relaxation time, the current's spin polarisation is 29%, in favour of the majority spin."]}, "run_times": {"this_property": ["r²SCAN single point with band energies, 2 runs (8 atoms, 1,024 k-points, spin-polarised): 21 s (bands at 45 k-points) and 25 s (bands at 84 k-points) on 4 vCPUs (AMD EPYC).", "r²SCAN single point with band energies, 3 runs (8 atoms, 1,024 k-points, spin-polarised): from 19 s to 21 s (both of those: bands at 320 k-points) on 16 vCPUs (AMD EPYC), summing to 59 s.", "BoltzTraP2, band interpolation and Boltzmann transport, 3 runs (8 atoms, 16 bands): from 15 s (84 irreducible k-points) to 22 s (220 irreducible k-points) on 4 vCPUs (AMD EPYC), summing to 57 s.", "Together these used 23 vCPU-minutes."]}}